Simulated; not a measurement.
{"formula": "La2AgCuO2Te2", "space_group": "P-4m2", "property": "phonon spectrum", "method": {"name": "harmonic phonons by finite displacements in r²SCAN", "program": "The DFT code for the forces and phonopy 4.13 for the interpolation, with our own scripts for the force constants and sums", "known_error": "In our tests of r²SCAN on insulators without moments, the highest optical frequency at Γ, without any longitudinal shift, was typically 1.3% from the measured one (91 crystals) and the entropy at 298 K 1.2% (62), with nine in ten within about 6 and 4%, but one soft polar mode was 30% too low."}, "notes": ["The force constants are from frozen waves at 8 distinct wavevectors, on a superlattice that is at least 11 Å across.", "The LO–TO splitting is from Born charges and ε∞ found by perturbation theory with r²SCAN.", "The optical frequencies at Γ are without the shift of the longitudinal modes.", "The sums over the modes are given whether or not the crystal survives to each temperature, and leave out anharmonicity and thermal expansion.", "An instability between the calculated wavevectors could be missed, as could a weak one to a uniform strain.", "The Debye temperature is that of a Debye spectrum with the same mean frequency, and can lie far from the usual one, which rests on the sound waves.", "The dispersion's lines are in the reciprocal axes of the conventional cell, and run from Γ up to the wave that doubles the primitive cell. A point with * is interpolated, which is least sure for the lowest branches, and can make a real mode imaginary. At ζ = 0 the longitudinal modes have their shift for that direction.", "The values leave out spin–orbit coupling.", "The remaining notes are on the crystal's structure and ground state.", "r²SCAN puts Cu's and Ag's filled d levels too high, so such a compound's gap is typically 0.6 to 1.1 eV too narrow, and can close.", "With spin–orbit coupling a gap in r²SCAN is usually too narrow, so it needn't be nearer the real one than the gap without."], "caution": "Some of these results are doubtful; see the notes after them.", "values": {"has_imaginary_modes": null, "highest_frequency_cm-1": 504, "optical_frequencies_at_gamma_cm-1": [38, 38, 56, 56, 66, 76, 81, 81, 117, 117, 131, 132, 132, 135, 178, 273, 273, 294, 390, 390, 407], "highest_longitudinal_frequency_at_gamma_cm-1": 504, "frequencies_at_zone_boundary_cm-1": {"Z": [8, 8, 37, 37, 52, 57, 63, 63, 73, 75, 75, 120, 120, 130, 130, 140, 146, 179, 274, 274, 293, 390, 390, 504], "R": [36, 43, 46, 52, 55, 69, 74, 77, 84, 103, 103, 111, 125, 129, 139, 153, 176, 176, 307, 307, 334, 335, 429, 430], "X": [36, 44, 46, 49, 50, 71, 74, 86, 88, 103, 103, 108, 125, 128, 139, 151, 176, 177, 310, 310, 335, 335, 426, 426], "A": [37, 37, 48, 49, 67, 67, 101, 103, 106, 115, 115, 118, 139, 139, 141, 157, 199, 199, 259, 259, 275, 275, 486, 486], "M": [37, 37, 47, 48, 67, 67, 100, 109, 111, 111, 116, 116, 138, 138, 139, 156, 199, 199, 259, 259, 274, 274, 487, 487]}, "dispersion_cm-1": {"(ζ, 0, 0)": {"ζ = 0": [0, 0, 0, 38, 38, 56, 56, 66, 76, 81, 96, 117, 119, 131, 132, 134, 135, 178, 273, 294, 367, 390, 390, 407], "ζ = 1/8*": [16, 21, 36, 42, 48, 58, 58, 66, 73, 82, 98, 117, 128, 131, 133, 134, 140, 173, 277, 293, 374, 378, 387, 416], "ζ = 1/4*": [31, 33, 48, 48, 53, 65, 67, 71, 80, 83, 103, 115, 129, 132, 136, 145, 151, 169, 291, 293, 347, 376, 399, 426], "ζ = 3/8*": [35, 42, 48, 49, 53, 69, 74, 74, 92, 95, 105, 110, 127, 129, 138, 149, 168, 175, 298, 311, 325, 358, 415, 430], "ζ = 1/2": [36, 44, 46, 49, 50, 71, 74, 86, 88, 103, 103, 108, 125, 128, 139, 151, 176, 177, 310, 310, 335, 335, 426, 426]}, "(ζ, ζ, 0)": {"ζ = 0": [0, 0, 0, 38, 38, 56, 56, 66, 76, 81, 96, 117, 119, 131, 132, 134, 135, 178, 273, 294, 367, 390, 390, 407], "ζ = 1/8*": [19, 31, 38, 49, 54, 59, 64, 66, 70, 86, 99, 124, 129, 132, 134, 138, 139, 171, 269, 293, 365, 376, 394, 425], "ζ = 1/4": [35, 43, 48, 51, 61, 63, 68, 80, 96, 97, 105, 127, 133, 135, 137, 147, 162, 178, 262, 288, 328, 337, 440, 454], "ζ = 3/8*": [38, 40, 48, 49, 65, 65, 91, 97, 104, 106, 114, 123, 136, 137, 140, 154, 187, 193, 259, 280, 286, 293, 474, 478], "ζ = 1/2": [37, 37, 47, 48, 67, 67, 100, 109, 111, 111, 116, 116, 138, 138, 139, 156, 199, 199, 259, 259, 274, 274, 487, 487]}, "(0, 0, ζ)": {"ζ = 0": [0, 0, 0, 38, 38, 56, 56, 69, 81, 81, 86, 117, 117, 131, 132, 132, 151, 178, 273, 273, 294, 390, 390, 504], "ζ = 1/8*": [3, 3, 14, 38, 38, 57, 57, 68, 81, 81, 84, 118, 118, 132, 132, 132, 151, 178, 273, 273, 294, 390, 390, 504], "ζ = 1/4*": [6, 6, 29, 38, 38, 59, 59, 68, 79, 79, 79, 119, 119, 131, 131, 135, 149, 179, 273, 273, 293, 390, 390, 504], "ζ = 3/8*": [7, 7, 37, 37, 42, 62, 62, 64, 74, 76, 76, 120, 120, 131, 131, 138, 147, 179, 273, 273, 293, 390, 390, 504], "ζ = 1/2": [8, 8, 37, 37, 52, 57, 63, 63, 73, 75, 75, 120, 120, 130, 130, 140, 146, 179, 274, 274, 293, 390, 390, 504]}}, "density_of_states": {"bin_width_cm-1": 25, "percent_of_modes": [1, 14, 14, 10, 10, 15, 6, 4, 0, 0, 2, 7, 3, 2, 2, 1, 1, 3, 2, 1]}, "mean_frequency_cm-1": 161, "mean_frequency_by_element_cm-1": {"Ag": 78, "La": 126, "Cu": 64, "O": 344, "Te": 103}, "debye_temperature_of_the_mean_frequency_K": 309, "widest_gap_cm-1": 59, "branch_groups": [{"branches": 18, "range_cm-1": [0, 199], "kinetic_energy_percent": {"Te": 33, "La": 32, "Ag": 17, "Cu": 17}}, {"branches": 6, "range_cm-1": [258, 504], "kinetic_energy_percent": {"O": 97}}], "zero_point_energy_meV_per_atom": 30.0, "vibrational_free_energy_meV_per_atom": {"50 K": 29, "100 K": 22, "200 K": -2, "298 K": -38, "600 K": -189, "1000 K": -449}, "vibrational_entropy_J_per_K_mol_atoms": {"50 K": 7.2, "100 K": 16.7, "200 K": 30.1, "298 K": 39.1, "600 K": 55.8, "1000 K": 68.4}, "isochoric_heat_capacity_J_per_K_mol_atoms": {"50 K": 10.5, "100 K": 16.8, "200 K": 21.6, "298 K": 23.2, "600 K": 24.5, "1000 K": 24.8}, "isochoric_specific_heat_at_298_K_J_per_g_K": 0.252, "mean_on_site_force_constant_N_per_m": {"Ag": 53, "La": 158, "Cu": 17, "O": 118, "Te": 92}, "rms_displacement_along_one_axis_at_298_K_Å": null, "rms_displacement_along_one_axis_at_0_K_Å": null, "rms_displacement_by_axis_at_298_K_Å": null}, "structure": {"cell": {"a": 4.21, "c": 9.703}, "sites": [["Ag", "1a", 0, 0, 0], ["La", "2g", 0, 0.5, 0.3793], ["Cu", "1b", 0.5, 0.5, 0], ["O", "1c", 0.5, 0.5, 0.5], ["O", "1d", 0, 0, 0.5], ["Te", "2g", 0, 0.5, 0.8127]], "relaxed_in": "r²SCAN", "starting_structure": "a calculated one from the Open Quantum Materials Database"}, "ground_state": {"method": "r²SCAN", "program": "dft", "energy_above_hull_meV_per_atom": 29, "magnetic_order": "none"}, "notes_on_the_results": {"notes": ["The zone's boundary is listed only where a wave doubles the cell. The softest mode there has 37% of its kinetic energy on La, 30% on Ag and 29% on Te, and moves the atoms mostly perpendicular to c. Ag moves furthest.", "A mode at Γ or on the zone's boundary is too soft, beside the calculation's noise, to be sure of its frequency or that it's real, so the displacements are unsettled and may be far off, and the sums at 50 to 200 K are less sure than the rest."]}, "run_times": {"this_property": ["r²SCAN single point, 15 runs (8 atoms, 128 k-points): 18 to 39 s each on 4 vCPUs (AMD EPYC), summing to 7.4 min.", "r²SCAN single point, 40 runs: from 14 s (16 atoms, 64 k-points) to 47 s (32 atoms, 32 k-points) on 16 vCPUs (AMD EPYC), summing to 18 min.", "r²SCAN DFPT permittivity and Born charges with their ground state (8 atoms, 100 k-points, further k-points of its own for the field's response): 76 s on 4 vCPUs (AMD EPYC).", "phonopy, phonon spectrum and thermal properties from given force constants (8 atoms): 2 s on 4 vCPUs (AMD EPYC).", "phonopy, phonon density of states from given force constants (8 atoms): 2 s on 4 vCPUs (AMD EPYC).", "phonopy, phonon dispersion from given force constants (8 atoms): 1 s on 4 vCPUs (AMD EPYC).", "Together these used 5.3 vCPU-hours."]}}